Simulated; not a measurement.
{"material": "amorphous Dy₂O₃ on GaN", "family": "amorphous insulators on GaN and silicon carbide", "design": {"channel": "GaN", "host": "Dy", "guest": null, "share": 0.3, "nitrogen": 0}, "what": "one cell of amorphous Dy₂O₃", "formula": "Dy38O57", "method": "Quenched from the melt with the learned potential PET-MAD, which also gave the vibrations, and relaxed with its cell in r²SCAN (our DFT code). The gap with vibrations is from one snapshot, so its difference from the gap at rest is noisy. A gap is at Γ. It passes over one filled level for every 20 anions, and up to as many empty ones that are spread over fewer than ten atoms. The optical permittivity is from r²SCAN in VASP.", "check_against_measurements": {"summary": "Barriers for holes were compared with 18 photoemission values from three groups, mostly of simple oxides on GaN. A change of insulator within one group's values was 0.63 eV off, against 1.03 eV for predicting no change, but among the metal oxides alone it was hardly better than predicting no change. Barriers for electrons failed the same check (1.6 eV off, no better than no change), and oxynitrides, the interface's own dipole and the other properties are unchecked.", "properties": {"barrier for holes": {"bar": "missed, with an error in a change of 0.63 eV, where 0.5 was allowed and predicting no change gives 1.03", "least_change_taken_as_resolved": "0.65 eV"}}, "failed": {"barrier for electrons": "an error in a change of 1.63 eV, against a bar of 0.50 and 1.60 for predicting no change"}}, "known_limit": "Against 12 measured cases on GaN and SiC, ten of this method's conduction edges were within about 0.8 eV, as often high as low. MgO's was about 3 eV too low, and that of an oxide of Al and Ti 1.5 eV too high. So a change in the barrier for electrons between insulators was no better than predicting none. Where our DFT code holds a lanthanide's 4f shell in the core, it uses pslibrary's PAW files with an added f projector. That projector was set by agreement with VASP, so a repeat in VASP isn't wholly independent.", "caveats": ["The learned potential treated Dy as Y. DFT has Dy with its 4f shell in the core, so the edges leave out any 4f levels.", "By our own rule, a cell is partly crystallised if its cations' strongest Bragg peak is over half a perfect crystal's. Glassy ones have 0.15 to 0.4 of it, and some lie between.", "The hybrid's gaps of these glasses can miss those of real films by about 2 eV either way. Silica's is 9.9 eV against a measured 8.9 (Afanas'ev and Stesmans, 2000), and MgO's barriers on GaN are 2.3 eV for holes and 0.1 for electrons, against a measured 1.2 and 2.8 (Supardan and colleagues, 2019)."], "quench_ps": 13.8, "partly_crystallised": false, "density_g_cm3": 7.922, "optical_permittivity_zz": 3.645, "gap_ev": {"r2scan": 3.914, "hse06": 4.908, "dielectric_dependent_pbe0": 5.859, "dielectric_dependent_pbe0_with_vibrations": 5.538}, "cations": {"Dy": {"anions_around": 6.105, "median_bond_angstrom": 2.274}}, "largest_force_left_ev_angstrom": 0.025, "structure_from_learned_potential": {"lattice_angstrom": [[11.484, 0.0, 0.0], [0.0, 11.484, 0.0], [0.0, 0.0, 11.484]], "sites_fractional": [["O", 0.0684, 0.0138, 0.3665], ["Dy", 0.9092, 0.2326, 0.74], ["Dy", 0.3775, 0.3074, 0.7279], ["O", 0.4632, 0.1193, 0.1217], ["Dy", 0.6127, 0.6044, 0.1148], ["Dy", 0.605, 0.1966, 0.2164], ["O", 0.7897, 0.7403, 0.6723], ["O", 0.517, 0.5564, 0.2754], ["O", 0.2986, 0.9255, 0.0335], ["O", 0.3094, 0.8164, 0.2942], ["Dy", 0.8833, 0.1744, 0.0348], ["O", 0.0556, 0.1982, 0.6245], ["Dy", 0.1978, 0.7102, 0.1892], ["O", 0.0761, 0.766, 0.3546], ["Dy", 0.6654, 0.7051, 0.8138], ["Dy", 0.1351, 0.1574, 0.2557], ["Dy", 0.2014, 0.0845, 0.6815], ["O", 0.7862, 0.5989, 0.0354], ["Dy", 0.4266, 0.6864, 0.3831], ["O", 0.5684, 0.7317, 0.9836], ["Dy", 0.8566, 0.5622, 0.6333], ["Dy", 0.9166, 0.7476, 0.0024], ["O", 0.2888, 0.0584, 0.3189], ["O", 0.5307, 0.8225, 0.474], ["O", 0.0275, 0.8609, 0.8629], ["O", 0.5143, 0.2234, 0.8476], ["O", 0.8242, 0.2366, 0.5457], ["O", 0.5803, 0.078, 0.3738], ["Dy", 0.1267, 0.6252, 0.4787], ["O", 0.8028, 0.8288, 0.167], ["Dy", 0.2093, 0.908, 0.4315], ["O", 0.9992, 0.4823, 0.4818], ["O", 0.3331, 0.6676, 0.061], ["O", 0.772, 0.2682, 0.8827], ["O", 0.3227, 0.0128, 0.5479], ["O", 0.2673, 0.3991, 0.0817], ["O", 0.2648, 0.6627, 0.8178], ["O", 0.2527, 0.5792, 0.3257], ["Dy", 0.9537, 0.8965, 0.2641], ["Dy", 0.3924, 0.9609, 0.198], ["Dy", 0.1086, 0.9819, 0.0017], ["Dy", 0.3925, 0.7988, 0.9193], ["O", 0.5739, 0.0344, 0.6723], ["O", 0.7355, 0.5255, 0.7968], ["O", 0.2973, 0.9261, 0.7805], ["Dy", 0.3859, 0.1805, 0.4354], ["O", 0.2207, 0.4942, 0.6052], ["Dy", 0.6621, 0.9, 0.0537], ["Dy", 0.5828, 0.4285, 0.4269], ["O", 0.0643, 0.9459, 0.6188], ["O", 0.4767, 0.3046, 0.3117], ["O", 0.0085, 0.2406, 0.3818], ["O", 0.0584, 0.8204, 0.1105], ["O", 0.2377, 0.4071, 0.8421], ["O", 0.5366, 0.4611, 0.022], ["Dy", 0.8881, 0.8901, 0.7307], ["Dy", 0.656, 0.8994, 0.3616], ["O", 0.2759, 0.7513, 0.556], ["O", 0.4626, 0.4725, 0.7833], ["O", 0.0366, 0.6681, 0.6527], ["Dy", 0.6612, 0.1399, 0.545], ["O", 0.8089, 0.0641, 0.7115], ["O", 0.207, 0.1399, 0.0698], ["O", 0.7187, 0.3309, 0.29], ["Dy", 0.3537, 0.5119, 0.9567], ["Dy", 0.955, 0.0874, 0.4962], ["Dy", 0.8815, 0.4669, 0.9378], ["O", 0.7488, 0.4863, 0.5005], ["Dy", 0.3422, 0.4248, 0.2496], ["O", 0.0116, 0.5981, 0.9272], ["O", 0.282, 0.2374, 0.5859], ["O", 0.0097, 0.1386, 0.893], ["Dy", 0.1526, 0.2858, 0.9658], ["O", 0.8239, 0.9713, 0.4143], ["Dy", 0.1356, 0.3376, 0.5098], ["O", 0.9558, 0.4224, 0.754], ["Dy", 0.1147, 0.5319, 0.7726], ["O", 0.7782, 0.8514, 0.8955], ["O", 0.4913, 0.7456, 0.745], ["O", 0.7106, 0.0916, 0.0617], ["O", 0.9898, 0.0539, 0.1408], ["Dy", 0.3851, 0.0952, 0.954], ["Dy", 0.159, 0.8044, 0.7258], ["Dy", 0.3816, 0.6025, 0.6627], ["Dy", 0.6517, 0.0874, 0.8396], ["O", 0.9774, 0.3371, 0.0433], ["Dy", 0.45, 0.9003, 0.6339], ["O", 0.466, 0.5518, 0.5084], ["O", 0.5547, 0.8566, 0.2088], ["O", 0.2411, 0.2982, 0.3528], ["O", 0.5307, 0.2751, 0.555], ["Dy", 0.8633, 0.3645, 0.4045], ["O", 0.2684, 0.1804, 0.8303], ["Dy", 0.6142, 0.3908, 0.8672], ["O", 0.5262, 0.965, 0.9195]]}, "structure_after_r2scan": {"lattice_angstrom": [[11.529, 0.22, 0.243], [0.22, 11.523, -0.172], [0.243, -0.172, 11.194]], "sites_fractional": [["O", 0.0707, 0.0167, 0.3699], ["Dy", 0.9069, 0.2459, 0.7429], ["Dy", 0.3948, 0.3009, 0.7193], ["O", 0.5022, 0.0543, 0.0982], ["Dy", 0.5896, 0.6237, 0.1132], ["Dy", 0.6077, 0.1792, 0.198], ["O", 0.7802, 0.7448, 0.6541], ["O", 0.515, 0.5427, 0.2738], ["O", 0.3024, 0.9112, 0.0621], ["O", 0.3083, 0.8121, 0.3066], ["Dy", 0.8935, 0.1745, 0.0268], ["O", 0.0583, 0.2061, 0.6285], ["Dy", 0.1984, 0.7182, 0.1945], ["O", 0.0717, 0.7756, 0.3588], ["Dy", 0.6549, 0.717, 0.8018], ["Dy", 0.1417, 0.1546, 0.2591], ["Dy", 0.1945, 0.0969, 0.7016], ["O", 0.7743, 0.6114, 0.0558], ["Dy", 0.4297, 0.6857, 0.3849], ["O", 0.56, 0.7513, 0.9762], ["Dy", 0.851, 0.5641, 0.6283], ["Dy", 0.9083, 0.7559, 0.009], ["O", 0.2922, 0.0547, 0.3293], ["O", 0.533, 0.8176, 0.4754], ["O", 0.0171, 0.8608, 0.8694], ["O", 0.537, 0.2293, 0.8294], ["O", 0.8256, 0.2463, 0.5581], ["O", 0.5713, 0.0556, 0.3434], ["Dy", 0.1185, 0.6307, 0.4795], ["O", 0.7923, 0.8607, 0.1763], ["Dy", 0.2064, 0.9113, 0.4482], ["O", 0.991, 0.4879, 0.484], ["O", 0.3454, 0.6594, 0.0681], ["O", 0.7837, 0.2954, 0.8973], ["O", 0.3228, 0.0033, 0.5745], ["O", 0.2713, 0.3925, 0.0816], ["O", 0.2546, 0.6674, 0.8277], ["O", 0.247, 0.5821, 0.3241], ["Dy", 0.9548, 0.9119, 0.2663], ["Dy", 0.4081, 0.9432, 0.2191], ["Dy", 0.118, 0.9719, 0.9995], ["Dy", 0.3813, 0.7883, 0.9223], ["O", 0.6048, 0.0354, 0.6328], ["O", 0.7315, 0.5404, 0.7978], ["O", 0.2586, 0.9427, 0.8323], ["Dy", 0.3871, 0.1823, 0.4314], ["O", 0.2084, 0.5037, 0.6029], ["Dy", 0.6524, 0.9092, 0.0482], ["Dy", 0.5801, 0.4205, 0.4203], ["O", 0.071, 0.9502, 0.6191], ["O", 0.4788, 0.2933, 0.2907], ["O", 0.0155, 0.2422, 0.3909], ["O", 0.0548, 0.8219, 0.1116], ["O", 0.228, 0.411, 0.8392], ["O", 0.5316, 0.4684, 0.0155], ["Dy", 0.8923, 0.8778, 0.7247], ["Dy", 0.6666, 0.8848, 0.3586], ["O", 0.2651, 0.746, 0.5583], ["O", 0.4582, 0.471, 0.777], ["O", 0.0251, 0.6868, 0.6637], ["Dy", 0.6765, 0.1459, 0.4988], ["O", 0.8355, 0.0632, 0.7168], ["O", 0.2164, 0.1356, 0.0676], ["O", 0.7182, 0.2706, 0.3268], ["Dy", 0.3495, 0.505, 0.9537], ["Dy", 0.9582, 0.0895, 0.5122], ["Dy", 0.8729, 0.4728, 0.9529], ["O", 0.7407, 0.4868, 0.4926], ["Dy", 0.344, 0.4264, 0.2487], ["O", 0.003, 0.6002, 0.9437], ["O", 0.2802, 0.2371, 0.5886], ["O", 0.0304, 0.1454, 0.8849], ["Dy", 0.1571, 0.2873, 0.9679], ["O", 0.8149, 0.9945, 0.4192], ["Dy", 0.1353, 0.3426, 0.5161], ["O", 0.9512, 0.4344, 0.755], ["Dy", 0.1039, 0.5408, 0.7798], ["O", 0.7722, 0.8479, 0.8907], ["O", 0.4756, 0.7426, 0.7381], ["O", 0.7212, 0.0918, 0.0303], ["O", 0.996, 0.0609, 0.1423], ["Dy", 0.3781, 0.0709, 0.9525], ["Dy", 0.1597, 0.8115, 0.7294], ["Dy", 0.369, 0.5999, 0.6623], ["Dy", 0.6581, 0.082, 0.8173], ["O", 0.9761, 0.3399, 0.051], ["Dy", 0.4724, 0.9106, 0.6412], ["O", 0.457, 0.5428, 0.504], ["O", 0.5575, 0.8097, 0.2187], ["O", 0.2463, 0.2989, 0.3532], ["O", 0.5259, 0.2724, 0.541], ["Dy", 0.8653, 0.3597, 0.405], ["O", 0.2923, 0.1878, 0.8345], ["Dy", 0.6182, 0.399, 0.8585], ["O", 0.5208, 0.958, 0.8594]]}, "run_times": ["r²SCAN and HSE06 on the channel's crystal in our DFT code (4 atoms): 11 s on 16 vCPUs (Intel Xeon).", "melt, quench and vibrations of the glass with PET-MAD, 6 runs (95 atoms): 777 to 1,627 s each on 4 vCPUs (Intel Xeon).", "r²SCAN relaxation of the glass in our DFT code, 6 runs (95 atoms): 201 to 545 s each on 16 vCPUs (AMD EPYC, Intel Xeon).", "levels of the glass in our DFT code, once with HSE06 and twice with dielectric-dependent PBE0, 6 runs (95 atoms): 200 to 329 s each on 16 vCPUs (AMD EPYC).", "melt and quench of the insulator on the channel with PET-MAD, 10 runs (277 atoms): 1,134 to 7,802 s each on 16 vCPUs (AMD EPYC).", "r²SCAN relaxation of the stack in our DFT code, 10 runs (367 atoms): 356 to 1,634 s each on 16 vCPUs (AMD EPYC, Intel Xeon)."]}